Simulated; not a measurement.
{"formula": "Hf2GeC", "space_group": "P6_3/mmc", "property": "relaxed structure and formation energy", "method": {"name": "r²SCAN", "program": "dft", "known_error": "On alloys and other crystals with few anions or none in our tests, it missed measured formation enthalpies by 0.05 eV per atom and volumes by 1.5% on average. Its competing phases and elements may have used any of our builds. Put on one zero, their energies agreed within 0.13 meV per atom in nine of ten, but about one magnetic run in fifty ended in another state."}, "notes": ["A learned potential took the relaxation's first steps, and DFT finished it. No distortion of lower symmetry was looked for, except any that an order of spins or orbitals brings, so the crystal may be unstable against one.", "The values with spin–orbit coupling rest on a further run, with no atom moved. All the others leave it out.", "The hull is built from a list of measured and predicted phases of these elements, in the same method. Most of those were relaxed by a learned potential and then loosely by DFT, which in a few left the potential's cell as it was.", "In our tests the cohesive energies of 22 transition metals missed by 0.4 eV per atom on average, and a compound carries its elements' errors in proportion.", "The states at the Fermi level are averaged over about 0.1 eV.", "Our list of phases has no other structure of this formula, so none was compared."], "values": {"formation_energy_eV_per_atom": -0.887, "energy_above_hull_meV_per_atom": 24, "cohesive_energy_eV_per_atom": 6.94, "band_gap_eV": 0.0, "states_at_fermi_level_per_eV_per_atom": 0.35, "unenhanced_sommerfeld_coefficient_mJ_per_K2_per_mol_of_atoms": 0.83, "density_g_per_cm3": 11.59, "volume_Å3_per_atom": 15.82, "magnetic_order": "none", "formation_energy_with_spin_orbit_eV_per_atom": -0.888, "band_gap_with_spin_orbit_eV": 0.0, "states_at_fermi_level_with_spin_orbit_per_eV_per_atom": 0.35, "dimensions_of_bonding": 3, "is_polar": false, "nearest_neighbours_Å": {"Hf–C": 2.28, "Hf–Ge": 2.85}, "neighbours": {"Hf": "3 C at 2.28 Å, 3 Ge at 2.85 Å and 9 Hf (3 at 3.14 and 6 at 3.29 Å)", "Ge": "6 Hf at 2.85 Å [distorted trigonal prism]", "C": "6 Hf at 2.28 Å [CHf₆ octahedron]"}, "shortest_distances_of_other_pairs_Å": {"Ge–Ge": 3.29}, "lowest_mixture_of_other_formulas": [{"formula": "Hf3GeC2", "space_group": "P6_3/mmc", "share_of_atoms": 0.75, "formation_energy_eV_per_atom": -0.984, "structure_is_by_analogy": true}, {"formula": "Hf5Ge4", "space_group": "Pnma", "share_of_atoms": 0.188, "formation_energy_eV_per_atom": -0.763, "structure_is_from": "the Materials Project"}, {"formula": "HfGe2", "space_group": "Cmcm", "share_of_atoms": 0.062, "formation_energy_eV_per_atom": -0.479, "structure_is_from": "the Materials Project"}], "energy_above_that_mixture_meV_per_atom": 24}, "structure": {"cell": {"a": 3.294, "c": 13.472}, "sites": [["Hf", "4f", "1/3", "2/3", 0.5928], ["Ge", "2c", "1/3", "2/3", 0.25], ["C", "2a", 0, 0, 0]], "relaxed_in": "r²SCAN", "before_relaxation": {"source": "a calculated one, made by putting other elements into a structure from the Materials Project or the Crystallography Open Database and relaxing it with the learned potential PET-OMat", "space_group": "P6_3/mmc", "cell": {"a": 3.314, "c": 13.433}, "sites": [["Hf", "4f", "1/3", "2/3", 0.5934], ["Ge", "2c", "1/3", "2/3", 0.25], ["C", "2a", 0, 0, 0]]}}, "notes_on_the_results": {"notes": ["Through its 3 C, Hf shares edges with 3 Hf, and corners with 9 Hf (Hf–C–Hf 93 to 180°). That count leaves out Ge.", "The formation energy is relative to hcp Hf, diamond Ge and graphite.", "The relaxed crystal is itself among the listed phases, one built by analogy with a form of Hf₂SnC.", "No lower state came from starting with parallel spins."]}, "run_times": {"relaxation_and_ground_state": ["The learned potential PET-MAD, first guess at the structure, which DFT may not use (8 atoms): 15 s on 4 vCPUs (AMD EPYC).", "r²SCAN single point, 5 runs (8 atoms): from 7 s (363 k-points, light settings) to 17 s (363 k-points, spin-polarised, light settings) on 4 vCPUs (AMD EPYC), summing to 68 s.", "r²SCAN relaxation (8 atoms, 363 k-points, 6 steps): 18 s on 4 vCPUs (AMD EPYC).", "r²SCAN relaxation (8 atoms, 900 k-points, 4 steps): 9 s on 16 vCPUs (AMD EPYC).", "r²SCAN single point with band energies (8 atoms, 432 k-points, bands at 150 k-points): 23 s on 4 vCPUs (AMD EPYC).", "r²SCAN single point with density of states (8 atoms, 243 k-points, 1,944-point k-mesh for the density of states): 19 s on 4 vCPUs (AMD EPYC).", "r²SCAN+SOC single point with density of states (8 atoms, 243 k-points, 1,944-point k-mesh for the density of states): 19 s on 16 vCPUs (AMD EPYC).", "Together these used 17 vCPU-minutes."]}}